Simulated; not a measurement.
{"formula": "MgGa2SiAs4", "space_group": "I-42m", "property": "point defect", "of": {"defect": "Si on Ga's site"}, "method": {"name": "HSE06 supercell at one k-point, with the atoms held where r²SCAN left them after a search in PBEsol, and corrected for its size", "program": "VASP 6.6.1, with our DFT code for the band gap and the permittivities, and pydefect 0.10.1 for the correction", "known_error": "This sort of defect wasn't checked systematically, but donors' levels deeper than 0.1 eV were 0.3 eV from measured ones on average, and anion vacancies' 0.5 eV."}, "notes": ["Charges from +1 to −1 were calculated, in a supercell of 48 atoms whose images lie 10.7 Å apart. There, at one mean-value k-point, away from Γ, VASP relaxed twelve defect structures with PBEsol, and then, with r²SCAN, the best at each charge that the defect held. A relaxation stops, often at its first step in the second functional, once it is predicted to gain under 4 meV more in the first or 8 meV in the second, and that gain is counted. One that runs out of steps may have up to 50 meV left. The size correction (after Kumagai and Oba) uses a static permittivity of 12.5.", "Only the nearest neighbours are listed, so longer bonds may be left out.", "A shallow level's depth isn't the hybrid's own, since the model takes its mass and permittivity from the study in r²SCAN.", "The remaining notes are on the crystal's structure and ground state.", "The gap in r²SCAN is typically 20 to 30% too narrow, by our tests."], "structure": {"cell": {"a": 5.769, "c": 11.111}, "sites": [["Mg", "2a", 0, 0, 0], ["Ga", "4d", 0, 0.5, 0.25], ["Si", "2b", 0, 0, 0.5], ["As", "8i", 0.2341, 0.2341, 0.3751]], "relaxed_in": "r²SCAN", "starting_structure": "a calculated one from the Alexandria database"}, "values": {"host_band_gap_eV": 1.55, "stable_charges": [1, 0], "transition_levels": [{"charges": "+1/0", "above_valence_band_eV": 1.54, "below_conduction_band_eV": 0.01, "kind": "shallow donor"}]}, "ground_state": {"method": "r²SCAN", "program": "our DFT code", "energy_above_hull_meV_per_atom": 14, "magnetic_order": "none"}, "notes_on_the_results": {"notes": ["VASP then ran HSE06 on three of the defect's structures and on the perfect cell, with the atoms held. Those are the states that were stable in r²SCAN or might become so, and the hybrid hasn't tested any other charge. The valence-band top is the perfect cell's highest level, moved by r²SCAN's step from its k-point to the true top, and the gap of 1.6 eV is HSE06's by our DFT code.", "As the Fermi level rises through the gap, the defect's charge goes from +1 to 0. (+1/0) is shallow: no deeper state of its electron was found, and a hydrogen-like model with a calculated band mass of 0.12 free-electron masses binds it by roughly 0.011 eV. No negative state was found to be stable in the gap (though the crossing (+1/−1) lies only 0.30 eV inside the conduction band).", "Counting from the valence-band top, the study from r²SCAN's energies, in the same gap, has (+1/0) shallow, about 0.011 eV from the conduction-band bottom by a hydrogen-like model.", "At a charge of +1, it has 4 As at 2.40 Å, where Ga had 4 As at 2.47 Å."]}, "run_times": {"this_property": ["Our DFT code, r²SCAN single point (8 atoms, 75 k-points): 7 s on 4 vCPUs (AMD EPYC).", "Our DFT code, HSE06 single point with band energies (8 atoms, 75 k-points, bands at 2 k-points): 46 s on 16 vCPUs (AMD EPYC).", "Our DFT code, r²SCAN single point with band energies (8 atoms, 5×5×5 k-mesh, bands at 4 k-points): 8 s on 4 vCPUs (AMD EPYC).", "Our DFT code, r²SCAN DFPT Γ-point phonons, permittivity and Born charges with their ground state (8 atoms, 147 k-points, 8×8×8 k-mesh for the density and further k-points of its own for the field's response): 46 s on 16 vCPUs (AMD EPYC).", "pydefect, finite-size charge corrections, 13 runs: 2 to 3 s each on 4 vCPUs (AMD EPYC), summing to 29 s.", "Its runs, timed or not, include those on the perfect crystal, and the semilocal search for the defect's structures."]}}